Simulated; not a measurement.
{"formula": "SrSi7N10", "space_group": "Pc", "property": "electric field gradients and quadrupole couplings", "method": {"name": "r²SCAN", "program": "dft", "known_error": "In our tests on 74 crystals, 83 quadrupole couplings of various elements lay typically 10% from the measured ones, and within 25% four times in five, though small ones can be far off."}, "notes": ["The gradients are for atoms at rest. Vzz is the tensor's principal value of largest size. A coupling is the size of eQVzz/h, for the isotope's tabulated quadrupole moment Q (Stone, IAEA, INDC(NDS)-0833, 2021). A site's number counts its element's sites in the structure's order.", "The remaining notes are on the crystal's structure and ground state.", "The gap in r²SCAN is typically 20 to 30% too narrow, by our tests."], "caution": "Some of these results are doubtful; see the notes after them.", "values": {"sites": {"Sr": {"Vzz_1e21_V_per_m2": -5.25, "asymmetry": 0.37, "isotope": "87Sr", "quadrupole_coupling_size_MHz": 38.7, "highest_NQR_line_MHz": 6.38}, "Si1": {"Vzz_1e21_V_per_m2": -3.35, "asymmetry": 0.3}, "Si2": {"Vzz_1e21_V_per_m2": 1.44, "asymmetry": 0.92}, "Si3": {"Vzz_1e21_V_per_m2": -3.87, "asymmetry": 0.57}, "Si4": {"Vzz_1e21_V_per_m2": -1.21, "asymmetry": 0.7}, "Si5": {"Vzz_1e21_V_per_m2": -4.4, "asymmetry": 0.42}, "Si6": {"Vzz_1e21_V_per_m2": 1.28, "asymmetry": 0.51}, "Si7": {"Vzz_1e21_V_per_m2": -3.49, "asymmetry": 0.48}, "N1": {"Vzz_1e21_V_per_m2": -3.98, "asymmetry": 0.38, "Vzz_axis": "along b", "isotope": "14N", "quadrupole_coupling_size_MHz": 1.97, "highest_NQR_line_MHz": 1.66}, "N2": {"Vzz_1e21_V_per_m2": 2.56, "asymmetry": 0.5, "Vzz_axis": "towards a neighbouring Si", "isotope": "14N", "quadrupole_coupling_size_MHz": 1.27, "highest_NQR_line_MHz": 1.11}, "N3": {"Vzz_1e21_V_per_m2": -3.75, "asymmetry": 0.11, "Vzz_axis": "at 77° to its shortest bond (to Si)", "isotope": "14N", "quadrupole_coupling_size_MHz": 1.85, "highest_NQR_line_MHz": 1.44}, "N4": {"Vzz_1e21_V_per_m2": -2.76, "asymmetry": 0.08, "Vzz_axis": "at 79° to its shortest bond (to Si)", "isotope": "14N", "quadrupole_coupling_size_MHz": 1.37, "highest_NQR_line_MHz": 1.05}, "N5": {"Vzz_1e21_V_per_m2": -4.25, "asymmetry": 0.06, "Vzz_axis": "at 89° to its shortest bond (to Si)", "isotope": "14N", "quadrupole_coupling_size_MHz": 2.1, "highest_NQR_line_MHz": 1.61}, "N6": {"Vzz_1e21_V_per_m2": -4.01, "asymmetry": 0.29, "Vzz_axis": "at 85° to its shortest bond (to Si)", "isotope": "14N", "quadrupole_coupling_size_MHz": 1.98, "highest_NQR_line_MHz": 1.63}, "N7": {"Vzz_1e21_V_per_m2": -2.65, "asymmetry": 0.26, "Vzz_axis": "at 68° to its shortest bond (to Si)", "isotope": "14N", "quadrupole_coupling_size_MHz": 1.31, "highest_NQR_line_MHz": 1.07}, "N8": {"Vzz_1e21_V_per_m2": -4.05, "asymmetry": 0.09, "Vzz_axis": "at 84° to its shortest bond (to Si)", "isotope": "14N", "quadrupole_coupling_size_MHz": 2.0, "highest_NQR_line_MHz": 1.55}, "N9": {"Vzz_1e21_V_per_m2": 2.61, "asymmetry": 0.7, "Vzz_axis": "at 24° to its shortest bond (to Si)", "isotope": "14N", "quadrupole_coupling_size_MHz": 1.29, "highest_NQR_line_MHz": 1.19}, "N10": {"Vzz_1e21_V_per_m2": -4.0, "asymmetry": 0.3, "Vzz_axis": "at 84° to its shortest bond (to Si)", "isotope": "14N", "quadrupole_coupling_size_MHz": 1.98, "highest_NQR_line_MHz": 1.63}}}, "structure": {"cell": {"a": 6.835, "b": 6.729, "c": 9.61, "beta": 106.12}, "sites": [["Sr", "2a", 0.0051, 0.0504, 0.0054], ["Si", "2a", 0.1015, 0.3761, 0.3556], ["Si", "2a", 0.2853, 0.3655, 0.6721], ["Si", "2a", 0.4121, 0.0258, 0.3372], ["Si", "2a", 0.467, 0.3708, 0.9773], ["Si", "2a", 0.5972, 0.0267, 0.649], ["Si", "2a", 0.6548, 0.3805, 0.2811], ["Si", "2a", 0.8419, 0.395, 0.5913], ["N", "2a", 0.0634, 0.3821, 0.532], ["N", "2a", 0.2037, 0.156, 0.3334], ["N", "2a", 0.2472, 0.416, 0.8404], ["N", "2a", 0.3826, 0.1317, 0.6879], ["N", "2a", 0.4524, 0.4618, 0.1412], ["N", "2a", 0.5044, 0.1175, 0.9931], ["N", "2a", 0.632, 0.1297, 0.3006], ["N", "2a", 0.6644, 0.4986, 0.4406], ["N", "2a", 0.7952, 0.1659, 0.6437], ["N", "2a", 0.8719, 0.422, 0.2263]], "relaxed_in": "r²SCAN", "starting_structure": "a calculated one from the Materials Project"}, "ground_state": {"method": "r²SCAN", "program": "dft", "energy_above_hull_meV_per_atom": 16, "magnetic_order": "none"}, "notes_on_the_results": {"notes": ["By Löwdin's projections, N5's p orbital along the axis of Vzz holds 1.70 electrons, and the two across it 1.47 each on average; N6's p orbital along the axis of Vzz holds 1.68 electrons, and the two across it 1.47 each on average; N8's p orbital along the axis of Vzz holds 1.69 electrons, and the two across it 1.47 each on average. These counts move charge from anions to cations, so they compare only between sites with like neighbours, and to about 0.03 electron. They can explain a change of tens of percent in a gradient, but no smaller one.", "Where the asymmetry is near 1, Vzz's sign and axis say little."]}, "run_times": {"this_property": ["r²SCAN single point with electric field gradients (36 atoms, 90 k-points): 12 s on 16 vCPUs (AMD EPYC).", "r²SCAN single point (36 atoms, 90 k-points): 22 s on 16 vCPUs (AMD EPYC).", "Together these used 9.1 vCPU-minutes."]}}